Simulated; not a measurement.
{"formula": "Sr3NbN3", "space_group": "P6_3/m", "property": "orbital make-up of the electronic states", "method": {"name": "r²SCAN, with Löwdin's projections of the states", "program": "our DFT code", "known_error": "In our tests on 61 crystals, our DFT code and VASP agreed within 0.05 eV on a centre and 1 point on a share nine times in ten, but another choice of orbitals often changes a share by 10 to 60% of itself, and typically moves a centre by 0.1 eV, or by 0.3 for an early metal's d and 0.7 for a metal's p."}, "notes": ["Our DFT code projects the states on free atoms' orbitals, made orthogonal by Löwdin's method, and our own script averages over energy, so counts and shares are approximate.", "A shell's centre is the mean energy of the middle 80% of its filled states, over all its element's atoms, and its marks are the means around their 10% and 90% points. Its count includes its share of the bonds, so a formally empty shell has one too.", "What a shell has below the lowest energy that is counted, as in the 2s bands of N, O and F, is left out, so its count can be short.", "Energies are from the valence-band top, and states are counted down to −12 eV. A shell may have gaps between its marks, so its centre is a mean and needn't be a level. Weight in a distant band can pull a mark far out, and the centre too.", "The shares of the highest filled and the lowest empty state are means over any states that are degenerate with them. Those within 0.3 eV can differ, since a flatter band nearby can outweigh that state.", "The rest of the states lies in shells that aren't named, such as most elements' outer s, or in no orbital, as between the atoms. Most metals' empty p shells aren't projected on, so their neighbours' counts and shares take in part of that weight.", "The empty d shell of Sr is projected on for the shares, and not for the counts.", "The d shell of Sr is wide enough to take in part of the neighbours' states, so its weight in the filled states can be too high."], "values": {"filled_shells": {"Nb 4d": {"electrons_per_atom": 3.5, "centre_eV": -2.33, "lower_mark_eV": -3.5, "upper_mark_eV": -0.3}, "N 2p": {"electrons_per_atom": 4.5, "centre_eV": -2.27, "lower_mark_eV": -3.4, "upper_mark_eV": -1.4}}, "shares_within_0.3_eV_of_the_valence_band_top_percent": {"Nb 4d": 50, "Sr 4d": 30, "N 2p": 2, "the rest": 18}, "shares_within_0.3_eV_of_the_conduction_band_bottom_percent": {"Sr 4d": 61, "N 2p": 10, "Nb 4d": 10, "the rest": 19}, "shares_of_the_highest_filled_state_percent": {"Nb 4d": 54, "Sr 4d": 31, "N 2p": 1, "the rest": 15}, "shares_of_the_lowest_empty_state_percent": {"Sr 4d": 59, "N 2p": 14, "Nb 4d": 6, "the rest": 22}}, "structure": {"cell": {"a": 7.908, "c": 5.47}, "sites": [["Sr", "6h", 0.3568, 0.1133, 0.25], ["Nb", "2c", "1/3", "2/3", 0.25], ["N", "6h", 0.1317, 0.7386, 0.25]], "relaxed_in": "r²SCAN", "starting_structure": "a calculated one from the Alexandria database"}, "ground_state": {"method": "r²SCAN", "program": "our DFT code", "energy_above_hull_meV_per_atom": 80, "magnetic_order": "none"}, "notes_on_the_results": {"notes": ["The remaining notes are on the crystal's structure and ground state.", "At its size, the gap in r²SCAN is typically 20 to 40% too narrow, by our tests, and can be under half the real one."]}, "run_times": {"this_property": ["Our DFT code, r²SCAN single point with density of states, 2 runs (14 atoms, 80 k-points, 640-point k-mesh for the density of states): 13 to 16 s each on 16 vCPUs (AMD EPYC).", "Of these, the runs added for the analysis of the shells (methods run: r²SCAN) used 3.5 vCPU-minutes.", "Of these, the runs added for the analysis of the band edges (methods run: r²SCAN) used 4.3 vCPU-minutes.", "A calculation may also rest on runs that weren't added for it."]}}